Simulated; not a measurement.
{"property": "how strain changes a hop's barrier", "host": "zinc-blende AlAs", "formula": "AlAs", "defect": "an interstitial Zr", "symbol": "Zr_i", "method": "Plane-wave PAW DFT, in a supercell of 256 sites with one k-point away from Γ, Gaussian smearing of 0.01 eV and no symmetry, at 0 K and without vibrations, dispersion or spin–orbit coupling. The starts are the lowest form and the highest saddle of the lowest path for long-range travel that a search with elastic bands had found in r²SCAN, without strain and with an older build. r²SCAN relaxed the atoms to 0.005 eV/Å without strain, and to 0.01 at each strain of the series. The saddle, to twice those forces, came from a minimum-mode search that tested its curvature and order once but not its ends, and was mostly followed by relaxations across that mode and our own Newton steps along it. HSE06 and PBEsol each moved the atoms again, without strain. Each method has its own lattice and elastic constants, and its cutoff's middle is 450 eV in r²SCAN, 390 eV in HSE06 and 390 eV in PBEsol. Each relaxed cell was searched for lower electronic states, with an open shell's net spin held. A strained one starts from the unstrained structure and magnetic order, so another form may come lower under strain. Dipoles come from the stress less the perfect supercell's, averaged over the defect's own symmetry. Charged formation energies have Kumagai and Oba's correction, with r²SCAN's static permittivity and its slope in the strain. Their dipoles take the band edge's own slope, in place of the program's estimated offset. A barrier is a plain difference of energies.", "known_error": "This kind missed its check against measurements. The main methods missed five measured migration volumes, all small, by 93% of their mean size on average. Only one was in a host with a gap, germanium, where r²SCAN has the right sign but over twice the size. No saddle's anisotropy was checked. A migration volume can depend on the supercell's size, mostly in oxides and Ge. In r²SCAN a larger supercell changed 13 of 77 migration volumes by over 10% and 0.5 Å³, with a median of 19% among those. Ten of them were among the 32 in oxides, and two among the five in Ge.", "definitions": "Strain and stress are positive in tension. The conventional cell's a lies along x and its b in the plane of x and y, and tensors are listed as xx, yy, zz, yz, xz and xy. The elastic dipole is minus the formation energy's slope in the strain, with the atoms' chemical potentials fixed. The relaxation volume is that energy's slope in the pressure, where 1 Å³ is 6.24 meV/GPa. It's the crystal's change of volume at a fixed number of sites. An atom's listed neighbours are only its nearest, and may leave out bonds that are over about a tenth longer. A charged defect's values depend on where its electrons go, and have the Fermi level tied to the valence band's top unless they name the conduction band. Where a strain splits either edge, dipoles and slopes take its mean. The barrier is the saddle's energy over the lowest form's, which needn't lie beside it, and leaves out the defect's formation. The migration dipole is the saddle's less the mean over the lowest form's orientations, and a positive migration volume means that pressure raises the barrier. Under biaxial strain the crystal is a film on the named plane with a free face, and under uniaxial stress a bar along the named direction with free sides, both by linear elasticity. Slopes are for the printed orientation under each equivalent plane or direction. The series takes at each sign the one that lowers the energy most, as if the defect could turn, and does so for the form and the saddle separately, so it gives the easiest copy of this hop, which needn't be enough for long-range travel. The barrier's slopes hold only while a strain splits the lowest form's orientations by less than kT.", "notes": ["By the search, a change of spin on the way could lower the barrier.", "This charge needn't be the stable one at a given Fermi level."], "host_crystal": {"space_group": "F-43m", "a_b_c_Å": {"r²SCAN": [5.679, 5.679, 5.679], "HSE06": [5.683, 5.683, 5.683], "PBEsol": [5.674, 5.674, 5.674]}, "volume_per_atom_Å3": {"r²SCAN": 22.89, "HSE06": 22.94, "PBEsol": 22.84}, "bulk_modulus_GPa": {"r²SCAN": 76, "HSE06": 76, "PBEsol": 72}, "elastic_constants_in_r²SCAN_GPa": {"C11": 116, "C12": 55, "C44": 58}, "band_gap_eV": {"r²SCAN": 1.81, "HSE06": 2.09, "PBEsol": 1.34}, "gap_under_pressure_meV_per_GPa": {"r²SCAN": -19.6, "HSE06": -21.4, "PBEsol": -23.3}}, "lowest_form": {"charge": 1, "net_spin_μB": 3, "structure_in_r²SCAN": {"point_group_within_0.04_Å": "-43m", "in_words": "One Zr lies between the sites, with 4 Al at 2.69 Å and 6 As at 2.88 Å. The largest moments, in μB, are 1.46 on Zr, 0.11 on Al, 0.11 on Al and 0.11 on Al.", "nearest_atoms_Å": ["Zr 0.00 0.00 0.00", "Al 1.55 -1.55 1.55", "Al -1.55 1.55 1.55", "Al -1.55 -1.55 -1.55", "Al 1.55 1.55 -1.55", "As 2.88 0.00 0.00", "As -2.88 0.00 0.00", "As 0.00 -2.88 0.00", "As 0.00 2.88 0.00", "As 0.00 0.00 2.88", "As 0.00 0.00 -2.88"]}, "Bader_charges_and_volumes_in_r²SCAN": "Zr +0.91 e and 17.1 Å³; the perfect host's Al +2.11 e and 7.2 Å³; the perfect host's As -2.11 e and 38.6 Å³", "elastic_dipole_eV": {"r²SCAN": [8.1, 8.1, 8.1, 0.0, 0.0, 0.0], "HSE06": [7.4, 7.4, 7.4, 0.0, 0.0, 0.0], "PBEsol": [6.6, 6.6, 6.6, 0.0, 0.0, 0.0]}, "relaxation_volume_Å3": {"r²SCAN": 17.1, "HSE06": 15.8, "PBEsol": 14.7}, "relaxation_volume_with_the_Fermi_level_at_the_conduction_band_Å3": {"r²SCAN": 13.9, "HSE06": 12.4, "PBEsol": 11.0}}, "saddle": {"charge": 1, "net_spin_μB": 3, "structure_in_r²SCAN": {"point_group_within_0.04_Å": "1", "in_words": "One Zr has 3 As at 2.57 to 2.77 Å, 1 Al at 2.69 Å and 1 As at 3.10 Å, and lies 0.93 Å from a site of Al, which in the perfect crystal has 4 neighbours at a mean 2.46 Å. One Al lies between the sites, with 3 As at 2.54 to 2.65 Å, 1 Zr at 2.69 Å and 3 Al at 2.74 to 2.82 Å. The host's other largest moves are As by 0.60 Å and As by 0.32 Å. The largest moments, in μB, are 1.19 on Zr, 0.40 on Al, 0.12 on As and 0.10 on As.", "nearest_atoms_Å": ["Al -0.83 0.51 -0.93", "Zr 0.83 -0.51 0.93", "As -0.94 -2.03 -1.11", "As 2.07 -2.56 1.84", "As 1.76 0.81 -1.32", "As -1.32 0.93 1.64", "Al -2.50 -0.74 -2.70", "Al 0.34 2.25 -2.79", "Al -2.71 2.32 0.13"]}, "Bader_charges_and_volumes_in_r²SCAN": "Zr +1.27 e and 20.1 Å³; Al +1.27 e and 11.3 Å³", "elastic_dipole_eV": {"r²SCAN": [9.7, 10.3, 6.5, -3.7, -0.6, -5.0], "HSE06": [9.5, 9.9, 5.5, -3.6, -0.7, -5.1], "PBEsol": [7.5, 7.8, 3.9, -3.3, -2.0, -3.9]}, "relaxation_volume_Å3": {"r²SCAN": 18.7, "HSE06": 17.5, "PBEsol": 14.2}, "relaxation_volume_with_the_Fermi_level_at_the_conduction_band_Å3": {"r²SCAN": 15.6, "HSE06": 14.1, "PBEsol": 10.4}}, "hop": {"largest_moves_between_its_ends": "Zr by (-1.1, -1.7, -1.0) Å and Al by (-1.1, 1.3, -1.1) Å", "barrier_eV": {"r²SCAN": 2.3, "HSE06": 2.33, "PBEsol": 2.07}, "migration_dipole_eV": {"r²SCAN": [1.6, 2.3, -1.6, -3.7, -0.6, -5.0], "HSE06": [2.0, 2.4, -2.0, -3.6, -0.7, -5.1], "PBEsol": [0.9, 1.1, -2.8, -3.3, -2.0, -3.9]}, "migration_volume_Å3": {"r²SCAN": 1.6, "HSE06": 1.7, "PBEsol": -0.5}, "slopes_of_the_barrier": {"meV_per_%_of_biaxial_strain": {"(0 0 1)": {"r²SCAN": -54, "HSE06": -63, "PBEsol": -48}, "(0 1 0)": {"r²SCAN": 21, "HSE06": 23, "PBEsol": 30}, "(1 0 0)": {"r²SCAN": 9, "HSE06": 14, "PBEsol": 25}}, "meV_per_%_of_strain_under_uniaxial_stress": {"[1 1 0]": {"r²SCAN": 24, "HSE06": 21, "PBEsol": 16}, "[1 -1 0]": {"r²SCAN": -77, "HSE06": -83, "PBEsol": -63}, "[1 0 -1]": {"r²SCAN": 4, "HSE06": 4, "PBEsol": -6}, "[0 1 1]": {"r²SCAN": 42, "HSE06": 44, "PBEsol": 46}, "[0 1 -1]": {"r²SCAN": -33, "HSE06": -30, "PBEsol": -21}, "[1 0 1]": {"r²SCAN": 16, "HSE06": 18, "PBEsol": 35}}}, "classical_rates_with_an_assumed_prefactor_of_1e13_per_s": {"at_400_°C": {"log10_of_hops_per_s": {"r²SCAN": -4.2, "HSE06": -4.5, "PBEsol": -2.5}, "factor_at_1_GPa_of_pressure": {"r²SCAN": 0.84, "HSE06": 0.83, "PBEsol": 1.1}, "range_of_the_methods_in_decades": 2.0}}}, "agreement_of_the_methods": "Each of the defect's volumes and slopes has 3 methods. Of the 13 that aren't close to zero, they differ on the sign of 1 (the migration volume), and their range is a median 32% of the largest size.", "series_in_r²SCAN": {"hydrostatic_pressure": {"volume_change_%": [-1.5, 0.0, 1.5], "pressure_GPa": [1.17, 0.0, -1.1], "lowest_form": {"mean_distance_from_Zr_to_its_4_nearest_Al_Å": [2.678, 2.687, 2.696]}, "saddle": {"mean_distance_from_Zr_to_its_3_nearest_As_Å": [2.665, 2.671, 2.678]}, "barrier_eV": [2.306, 2.297, 2.283]}, "biaxial_strain_on_(0 0 1)_unless_another_is_named": {"strain_%": [-2.0, -1.0, 0.0, 1.0, 2.0], "stress_GPa": [-2.55, -1.23, 0.0, 1.15, 2.24], "volume_change_per_unit_strain": 1.05, "lowest_form": {"mean_distance_from_Zr_to_its_4_nearest_Al_Å": [2.674, 2.68, 2.687, 2.694, 2.7]}, "saddle": {"plane": ["(0 1 0)", "(0 1 0)", null, "(0 0 1)", "(0 0 1)"], "mean_distance_from_Zr_to_its_3_nearest_As_Å": [2.667, 2.669, 2.671, 2.682, 2.692]}, "barrier_eV": [2.205, 2.264, 2.297, 2.228, 2.134]}, "uniaxial_stress_along_[1 1 0]_unless_another_is_named": {"strain_%": [-1.0, 0.0, 1.0], "stress_GPa": [-1.2, 0.0, 1.15], "volume_change_per_unit_strain": 0.52, "lowest_form": {"mean_distance_from_Zr_to_its_4_nearest_Al_Å": [2.684, 2.687, 2.69]}, "saddle": {"direction": ["[0 1 1]", null, "[1 -1 0]"], "mean_distance_from_Zr_to_its_3_nearest_As_Å": [2.673, 2.671, 2.681]}, "barrier_eV": [2.25, 2.297, 2.215]}}, "run_times": ["r²SCAN relaxation and search for lower states of the perfect supercell, in the DFT code (256 atoms): 180 s on 32 vCPUs (AMD EPYC).", "r²SCAN relaxation and search for lower states, in the DFT code (257 atoms): 506 s on 32 vCPUs (AMD EPYC 9755).", "r²SCAN relaxations and searches for lower states under strain of the perfect supercell, in the DFT code, 6 runs (256 atoms): 453 to 1,077 s each on 32 vCPUs (AMD EPYC, AMD EPYC 9755).", "r²SCAN relaxations and searches for lower states under strain, in the DFT code (257 atoms): 3,732 s on 32 vCPUs (AMD EPYC 9755).", "r²SCAN saddle search and search for lower states, in the DFT code (257 atoms): 6,967 s on 32 vCPUs (Intel Xeon Platinum 8488C).", "r²SCAN saddle searches and searches for lower states under strain, in the DFT code (257 atoms): 7,343 s on 32 vCPUs (AMD EPYC 9755).", "HSE06 relaxation and search for lower states of the perfect supercell, in the DFT code (256 atoms): 62 s on one H200.", "HSE06 relaxation and search for lower states, in the DFT code (257 atoms): 65 s on one H100.", "HSE06 saddle search and search for lower states, in the DFT code (257 atoms): 217 s on one H100.", "PBEsol relaxation and search for lower states of the perfect supercell, in the DFT code (256 atoms): 256 s on 16 vCPUs (AMD EPYC).", "PBEsol relaxation and search for lower states, in the DFT code (257 atoms): 428 s on 16 vCPUs (Intel Xeon 6975P-C).", "PBEsol saddle search and search for lower states, in the DFT code (257 atoms): 1,124 s on 16 vCPUs (Intel Xeon 6975P-C)."]}